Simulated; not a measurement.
{"material": "amorphous SiO₂/largely crystalline HfO₂ with an oxide layer of 50% Ag and 50% V", "family": "dipole layers between amorphous silica and largely crystalline hafnia", "design": {"dopant": "Ag", "codopant": "V", "share": 50}, "added_cations_1e14_per_cm2": {"Ag": 3.63, "V": 3.63}, "method": "Learned potentials made this structure. NEP89 quenched the two films, and PET-MAD relaxed them, and then, with every mass set to 25 u, melted the middle of the stack at 5000 K, held it at 3200 K for 4.5 ps, cooled it to 1400 K in 9 ps and then to 100 K, and relaxed it. r²SCAN at 500 eV (PAW, Γ point, dipole correction) then relaxed it for up to 12 steps, towards 0.12 eV/Å. Atoms tagged 0 stayed where the potentials put them, and those tagged 2 moved as one body. The undoped stacks' and crystalline oxides' values were calculated beforehand in the DFT code, with the same PAW files. A threshold shift is the vacuum step of a blank, which is the same stack with a layer of HfO₂, less this stack's.", "check_against_measurements": "This method missed its check: for six elements, differences between mean shifts were 0.32 V off, where 0.25 was allowed and predicting no change gives 0.44. That supports a large change's direction, and not its size. The other quantities are unchecked. No measured shift was compared for Ag. No measured shift was compared for V.", "limits": "There is no silicon channel, gate metal or fixed charge, and the layer was put at the interface by hand. The potentials have no explicit long-range electrostatics. PET-MAD's energies favour large dipoles more than r²SCAN's do, so it probably exaggerates differences between layers. The slab's free faces can set its gap. The melt's height is fixed by an assumed volume for each oxide, which the added thickness mostly repeats.", "note": "This is one small glass. Its step scatters from glass to glass by 0.6 to 1.2 V, depending on the layer, so only the mean of many is a prediction. A state's shares are as the DFT code divides it among the atoms, and another division would give other shares.", "zero_of_the_shifts": "The blank only adds HfO₂ to HfO₂, which should shift nothing, yet its vacuum step lies 0.26 ± 0.05 V from that of the stack with no layer, for an unknown cause. So the zero of these shifts is unsure by about that much, and those from the blank were mostly more negative than the measured ones.", "threshold_shift_of_all_cells_V": {"mean": -0.588, "standard_error": 0.077, "cells": 123, "mean_from_the_stack_with_no_layer": -0.32}, "r2SCAN": {"vacuum_step_hafnia_less_silica_eV": -1.779, "slab_gap_eV": 1.989, "highest_filled_state_shares": {"Si": 0.04, "O": 0.8, "Hf": 0.0, "Ag": 0.16, "V": 0.0}, "lowest_empty_state_shares": {"Si": 0.0, "O": 0.25, "Hf": 0.04, "Ag": 0.01, "V": 0.7}, "threshold_shift_V": -0.243, "largest_force_left_eV_per_angstrom": 0.434, "dopants": {"Ag": {"effective_coordination_number": 2.12, "oxygen_bond_angstrom": 2.158, "share_of_its_oxygens_on_Si": 0.5, "share_of_its_oxygens_on_Hf": 0.38}, "V": {"effective_coordination_number": 3.76, "oxygen_bond_angstrom": 1.704, "share_of_its_oxygens_on_Si": 0.07, "share_of_its_oxygens_on_Hf": 0.67}}, "Si_O_Si_bridges": 46, "oxygens_on_one_Si": 4, "O_O_bonds": 0}, "structure_from_the_learned_potentials": {"cell_angstrom": [10.5, 10.5, 30.0], "elements": "Si O Si O Si O Si Si O O O Si O Si O O O Si O O O O Si O Si O O O O Si O O O O O O Si Si Si Si Si O O O O O Si O O O O O O O O O Si O O O Si Si O O O Si O Si O O Si Si O O Hf Hf O O Hf O Hf O O O O Hf Hf O Hf O Hf O O Hf O O O O O Hf O Hf O O O O Hf O O O O Hf O O Hf O O Hf Hf O O Hf O Hf Hf O Hf O O O Hf O O O Hf O O O O O O Hf Hf O Ag O V O O O O O Ag O O V O O O V Ag Ag O V", "tags": "01010000111111011111110110011001001011101000011110000010000101001101001012122112212112211222111221112121111122121111221112221212122122122212122211111111111111111111", "positions_angstrom": [[3.743, 9.258, 7.572], [5.172, 3.469, 11.262], [0.996, 9.025, 6.731], [3.5, 1.514, 10.883], [5.669, 6.847, 7.738], [3.729, 0.395, 7.786], [1.188, 6.043, 6.411], [9.689, 3.949, 6.18], [0.311, 9.639, 14.35], [2.08, 8.102, 13.03], [8.778, 3.64, 12.725], [8.717, 0.826, 9.58], [1.43, 7.717, 10.558], [1.508, 4.144, 11.062], [6.398, 7.084, 9.163], [8.084, 6.248, 13.344], [4.563, 2.323, 13.665], [7.694, 4.865, 12.612], [0.199, 4.533, 10.197], [8.806, 9.822, 9.991], [6.354, 4.322, 13.333], [1.265, 2.591, 11.592], [3.985, 4.706, 6.533], [9.148, 1.019, 13.453], [2.017, 1.117, 11.381], [5.349, 4.508, 5.607], [6.988, 3.467, 7.441], [8.939, 1.804, 10.873], [1.951, 0.335, 12.765], [10.188, 5.199, 8.846], [9.614, 4.097, 7.807], [0.875, 4.863, 16.571], [8.946, 6.193, 9.13], [3.477, 3.138, 6.771], [1.712, 5.472, 12.039], [4.702, 2.614, 8.853], [5.657, 2.981, 12.724], [8.693, 7.563, 12.591], [4.053, 2.91, 10.279], [4.295, 1.884, 7.468], [8.496, 2.057, 12.39], [2.595, 9.152, 6.423], [4.532, 5.652, 7.783], [8.241, 4.316, 5.474], [0.747, 9.041, 8.341], [2.85, 4.004, 10.153], [1.286, 7.073, 12.043], [7.938, 7.649, 11.165], [10.241, 7.188, 12.435], [8.18, 1.117, 6.436], [0.695, 7.567, 6.064], [9.844, 1.242, 8.446], [0.072, 10.287, 6.242], [0.232, 5.026, 5.594], [1.573, 10.454, 10.306], [2.716, 5.594, 6.008], [6.854, 4.629, 6.289], [5.634, 1.477, 6.656], [7.288, 1.22, 8.847], [6.863, 1.854, 12.536], [9.772, 1.103, 6.794], [9.259, 10.086, 14.23], [5.046, 8.304, 7.236], [3.22, 8.6, 8.965], [7.414, 5.16, 11.006], [7.627, 6.491, 10.1], [6.85, 6.189, 6.799], [1.753, 8.99, 9.625], [0.929, 5.877, 8.022], [10.278, 2.436, 5.996], [1.796, 9.554, 13.732], [7.044, 1.832, 7.351], [3.083, 5.888, 15.176], [2.981, 2.98, 22.513], [4.019, 8.186, 19.087], [1.732, 6.472, 24.099], [5.835, 4.726, 24.523], [5.342, 6.528, 19.0], [1.477, 9.756, 20.575], [0.586, 4.723, 24.526], [1.733, 2.974, 24.099], [4.819, 8.105, 20.964], [8.23, 2.973, 22.513], [3.184, 3.785, 17.412], [10.183, 6.387, 18.762], [9.644, 8.222, 22.995], [6.982, 2.974, 24.1], [0.815, 2.901, 18.796], [1.599, 3.224, 20.714], [0.588, 8.223, 24.519], [4.395, 8.226, 22.995], [5.51, 9.976, 22.71], [2.414, 5.061, 20.146], [4.058, 4.749, 19.01], [9.482, 2.033, 17.144], [0.588, 1.224, 24.522], [8.229, 6.477, 22.513], [8.232, 2.724, 19.21], [7.774, 7.756, 17.423], [7.285, 9.692, 17.175], [3.029, 4.728, 24.471], [6.358, 6.712, 20.749], [0.258, 6.471, 22.71], [6.03, 1.328, 20.61], [7.537, 8.233, 20.458], [10.491, 8.264, 20.996], [4.569, 1.211, 19.022], [9.029, 0.976, 20.907], [0.26, 2.974, 22.709], [2.979, 9.974, 22.511], [5.622, 3.282, 18.805], [9.645, 4.722, 22.996], [0.02, 4.648, 20.994], [5.182, 4.739, 20.938], [10.0, 1.284, 19.163], [5.828, 9.847, 18.761], [8.28, 1.228, 24.471], [1.731, 9.973, 24.096], [7.42, 10.205, 20.437], [3.391, 2.639, 19.852], [2.259, 7.908, 19.975], [9.645, 1.225, 22.995], [5.837, 1.224, 24.525], [6.981, 6.475, 24.098], [6.682, 3.332, 20.459], [3.03, 8.224, 24.47], [0.784, 6.468, 20.389], [3.029, 1.226, 24.464], [1.264, 7.556, 16.124], [8.276, 4.726, 24.468], [4.395, 4.726, 22.996], [7.583, 5.261, 19.888], [8.28, 8.225, 24.471], [8.229, 9.976, 22.514], [8.364, 6.031, 18.179], [5.509, 2.975, 22.711], [2.98, 6.475, 22.513], [5.838, 8.227, 24.522], [3.364, 10.255, 19.716], [0.256, 9.973, 22.709], [2.959, 9.848, 14.815], [4.397, 1.224, 22.994], [6.983, 9.975, 24.1], [5.508, 6.476, 22.708], [5.882, 0.586, 14.278], [7.986, 4.44, 17.02], [1.53, 3.347, 17.153], [6.89, 1.519, 16.989], [1.501, 2.232, 16.019], [1.028, 1.278, 20.805], [3.491, 8.875, 17.237], [3.126, 6.402, 17.971], [3.662, 3.949, 14.671], [8.466, 8.944, 13.37], [8.421, 10.407, 18.703], [8.0, 2.715, 17.449], [5.665, 9.605, 15.831], [8.611, 10.079, 15.697], [0.589, 10.154, 18.858], [2.118, 6.209, 16.474], [10.375, 8.772, 17.263], [8.743, 8.532, 8.303], [4.002, 0.984, 17.058], [4.008, 10.027, 16.181]]}, "structure_after_r2SCAN": {"cell_angstrom": [10.5, 10.5, 30.0], "elements": "Si O Si O Si O Si Si O O O Si O Si O O O Si O O O O Si O Si O O O O Si O O O O O O Si Si Si Si Si O O O O O Si O O O O O O O O O Si O O O Si Si O O O Si O Si O O Si Si O O Hf Hf O O Hf O Hf O O O O Hf Hf O Hf O Hf O O Hf O O O O O Hf O Hf O O O O Hf O O O O Hf O O Hf O O Hf Hf O O Hf O Hf Hf O Hf O O O Hf O O O Hf O O O O O O Hf Hf O Ag O V O O O O O Ag O O V O O O V Ag Ag O V", "tags": "01010000111111011111110110011001001011101000011110000010000101001101001012122112212112211222111221112121111122121111221112221212122122122212122211111111111111111111", "positions_angstrom": [[3.743, 9.258, 7.572], [5.063, 3.374, 11.32], [0.996, 9.025, 6.731], [3.448, 1.417, 10.845], [5.669, 6.847, 7.738], [3.729, 0.395, 7.786], [1.188, 6.043, 6.411], [9.689, 3.949, 6.18], [0.289, 9.531, 14.382], [2.081, 8.034, 13.029], [8.739, 3.273, 12.416], [8.676, 0.538, 9.406], [1.487, 7.612, 10.526], [1.481, 4.067, 11.059], [6.398, 7.084, 9.163], [8.274, 5.89, 13.259], [4.516, 2.272, 13.714], [7.75, 4.585, 12.451], [0.186, 4.503, 10.194], [8.63, 9.485, 9.277], [6.453, 4.069, 13.272], [1.241, 2.514, 11.607], [3.985, 4.706, 6.533], [8.944, 0.765, 13.54], [1.988, 1.03, 11.417], [5.349, 4.508, 5.607], [6.988, 3.467, 7.441], [8.919, 1.065, 10.929], [1.979, 0.273, 12.834], [10.188, 5.199, 8.846], [9.614, 4.097, 7.807], [0.802, 4.504, 16.698], [8.946, 6.193, 9.13], [3.477, 3.138, 6.771], [1.726, 5.388, 12.043], [4.702, 2.614, 8.853], [5.65, 2.768, 12.698], [8.714, 7.328, 12.632], [4.002, 2.829, 10.274], [4.295, 1.884, 7.468], [8.365, 1.667, 12.306], [2.595, 9.152, 6.423], [4.532, 5.652, 7.783], [8.241, 4.316, 5.474], [0.747, 9.041, 8.341], [2.792, 3.906, 10.116], [1.319, 6.996, 12.019], [7.912, 7.559, 11.245], [10.274, 7.135, 12.365], [8.18, 1.117, 6.436], [0.695, 7.567, 6.064], [9.844, 1.242, 8.446], [0.072, 10.287, 6.242], [0.232, 5.026, 5.594], [1.505, 10.343, 10.391], [2.716, 5.594, 6.008], [6.854, 4.629, 6.289], [5.634, 1.477, 6.656], [7.288, 1.22, 8.847], [6.737, 1.598, 12.39], [9.772, 1.103, 6.794], [9.187, 9.854, 14.316], [5.046, 8.304, 7.236], [3.22, 8.6, 8.965], [7.396, 5.073, 10.912], [7.627, 6.472, 10.094], [6.85, 6.189, 6.799], [1.738, 8.927, 9.623], [0.929, 5.877, 8.022], [10.278, 2.436, 5.996], [1.786, 9.466, 13.766], [7.044, 1.832, 7.351], [2.968, 5.743, 15.329], [2.858, 2.648, 22.692], [3.867, 7.828, 19.235], [1.609, 6.14, 24.278], [5.712, 4.394, 24.702], [5.205, 6.187, 19.176], [1.372, 9.423, 20.769], [0.462, 4.391, 24.705], [1.61, 2.642, 24.278], [4.697, 7.78, 21.127], [8.107, 2.642, 22.692], [3.104, 3.422, 17.594], [10.07, 6.078, 18.956], [9.521, 7.89, 23.174], [6.859, 2.642, 24.279], [0.753, 2.562, 18.978], [1.499, 2.888, 20.898], [0.465, 7.891, 24.699], [4.272, 7.894, 23.174], [5.386, 9.644, 22.889], [2.314, 4.727, 20.352], [3.932, 4.409, 19.19], [9.437, 1.8, 17.314], [0.464, 0.893, 24.701], [8.106, 6.145, 22.692], [8.15, 2.428, 19.389], [7.632, 7.49, 17.545], [7.226, 9.397, 17.26], [2.905, 4.396, 24.65], [6.221, 6.382, 20.928], [0.135, 6.139, 22.889], [5.936, 0.996, 20.811], [7.431, 7.877, 20.568], [10.382, 7.936, 21.188], [4.473, 0.861, 19.226], [8.914, 0.639, 21.068], [0.137, 2.643, 22.888], [2.856, 9.642, 22.691], [5.518, 2.94, 18.983], [9.522, 4.39, 23.175], [-0.091, 4.314, 21.18], [5.079, 4.411, 21.127], [9.91, 0.961, 19.346], [5.804, 9.607, 18.917], [8.156, 0.896, 24.65], [1.608, 9.641, 24.276], [7.318, 9.864, 20.535], [3.304, 2.301, 20.063], [2.134, 7.574, 20.151], [9.522, 0.893, 23.174], [5.714, 0.892, 24.704], [6.858, 6.143, 24.277], [6.572, 3.01, 20.625], [2.906, 7.892, 24.649], [0.666, 6.136, 20.575], [2.906, 0.894, 24.644], [1.077, 7.24, 16.354], [8.153, 4.394, 24.647], [4.272, 4.394, 23.175], [7.456, 4.955, 20.06], [8.157, 7.893, 24.65], [8.106, 9.644, 22.693], [8.249, 5.814, 18.383], [5.385, 2.643, 22.89], [2.856, 6.143, 22.692], [5.714, 7.895, 24.701], [3.263, 9.896, 19.878], [0.133, 9.642, 22.888], [2.897, 9.648, 14.937], [4.274, 0.892, 23.173], [6.86, 9.643, 24.279], [5.385, 6.145, 22.887], [5.547, 1.863, 15.533], [7.938, 4.203, 17.229], [1.453, 2.996, 17.315], [6.83, 1.298, 17.144], [1.437, 1.844, 16.222], [0.912, 0.946, 21.015], [3.529, 8.509, 17.336], [2.973, 6.06, 18.158], [3.614, 3.955, 14.592], [8.458, 8.612, 13.559], [8.344, 10.124, 18.816], [7.97, 2.492, 17.637], [5.614, 9.481, 15.931], [8.61, 9.834, 15.83], [0.516, 9.846, 19.052], [1.972, 5.912, 16.639], [10.532, 8.956, 17.094], [8.536, 8.244, 7.59], [3.915, 0.651, 17.257], [3.974, 9.728, 16.298]]}, "run_times": ["melt and quench of 2 cells with the learned potential PET-MAD, 64 runs (164 atoms): 2,254 to 5,257 s each on 4 vCPUs (AMD EPYC, Intel Xeon).", "r²SCAN relaxation, 126 runs (164 atoms): 85 to 1,202 s each on 16 vCPUs (AMD EPYC, Intel Xeon).", "HSE06 single point, 4 runs (164 atoms): 884 to 1,703 s each on 16 vCPUs (Intel Xeon)."]}